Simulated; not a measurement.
{"formula": "TaCl5", "space_group": "C2/m", "property": "relaxed structure and ground state", "method": {"name": "optB88-vdW", "program": "VASP 6.6.1", "in_general": "The crystal is relaxed with density functional theory in VASP, a plane-wave PAW code, using optB88-vdW, a nonlocal van der Waals functional, with spin. DFT starts from a learned potential's guess (PET-MAD or PET-OMat) where that lies near the starting structure, and from the starting structure too where the guess goes far. A few collinear magnetic orders are tried wherever a moment survives, and the relaxation keeps the starting symmetry unless such an order lowers it. All this is at 0 K, for perfectly ordered crystals, without zero-point energy, spin–orbit coupling or a Hubbard U. VASP gives the energies, forces and stresses, and our own optimiser moves the atoms and the cell, with the stress corrected for the finite cutoff."}, "structure": {"cell": {"a": 18.305, "b": 17.818, "c": 5.813, "beta": 90.49}, "sites": [["Ta", "4g", 0, 0.1108, 0], ["Ta", "8j", 0.1667, 0.3891, 0.4841], ["Cl", "4i", 0.0525, 0, 0.229], ["Cl", "4i", 0.2809, 0, 0.742], ["Cl", "4i", 0.3858, 0, 0.2905], ["Cl", "8j", 0.0563, 0.1925, 0.2451], ["Cl", "8j", 0.0644, 0.402, 0.2474], ["Cl", "8j", 0.1023, 0.0978, 0.769], ["Cl", "8j", 0.1106, 0.3077, 0.7277], ["Cl", "8j", 0.223, 0.3077, 0.241], ["Cl", "8j", 0.2308, 0.0978, 0.2796]], "relaxed_in": "optB88-vdW", "starting_structure": "a measured one from the Crystallography Open Database", "before_relaxation": {"space_group": "C2/m", "cell": {"a": 18.278, "b": 17.766, "c": 5.85, "beta": 90.62}, "sites": [["Ta", "4g", 0, 0.1106, 0], ["Ta", "8j", 0.1667, 0.3893, 0.4772], ["Cl", "4i", 0.052, 0, 0.225], ["Cl", "4i", 0.2806, 0, 0.7446], ["Cl", "4i", 0.3858, 0, 0.3014], ["Cl", "8j", 0.056, 0.1915, 0.2408], ["Cl", "8j", 0.0651, 0.4019, 0.244], ["Cl", "8j", 0.1021, 0.0974, 0.7735], ["Cl", "8j", 0.1109, 0.3089, 0.7155], ["Cl", "8j", 0.2226, 0.3087, 0.2389], ["Cl", "8j", 0.2316, 0.0976, 0.2893]]}}, "values": {"volume_Å3_per_atom": 26.33, "density_g_per_cm3": 3.77, "formation_energy_eV_per_atom": -1.602, "band_gap_eV": 2.63, "least_direct_gap_eV": 2.65, "magnetic_order": "none"}, "measured": ["Measured at 193 K: a = 18.278 Å, b = 17.766 Å, c = 5.850 Å and β = 90.62° (Rabe and Müller, Zeitschrift für Kristallographie - New Crystal Structures 215, 1, 2000; COD 8101222). The relaxed volume is 0.2% smaller. In the measured cell, the relaxed fractional coordinates put every atom within 0.08 Å of its measured place."], "notes_on_the_results": {"notes": ["Relaxed TaCl₅: space group C2/m, 36 atoms in the primitive cell, 26.33 Å³ per atom, 3.77 g/cm³", "Neighbours: Ta1 and Ta2 have 6 Cl at 2.28 to 2.56 Å [TaCl₆ octahedron, uneven bonds, angles 79 to 101°]. Cl1, Cl2 and Cl3 have 2 Ta at 2.56 Å (101° apart). Cl4, Cl5, Cl6, Cl7, Cl8 and Cl9 have 1 Ta at 2.28 to 2.33 Å. The shortest Ta–Ta distance is 3.95 Å.", "The strongest bonds, judged by their lengths, form separate Ta₂Cl₁₀ groups, and the shortest contact between those is Cl–Cl at 3.56 Å.", "Formation energy: −1.602 eV per atom, from bcc Ta (space group Im-3m) and Cl₂ molecules.", "Magnetism: no moments survive from a start with parallel spins.", "Band gap (optB88-vdW): 2.63 eV, indirect, from Γ to the zone-boundary point k = (1, 0, 0). The least direct gap is 2.65 eV, at Γ. Here k is in the reciprocal axes of the conventional cell."]}, "run_times": {"this_calculation": ["The learned potential PET-MAD, first guess at the structure, which DFT may not use (36 atoms): 17 s on 4 vCPUs (AMD EPYC).", "VASP, optB88-vdW single point (36 atoms, 4 k-points, spin-polarised, light settings): 8.0 min on 32 vCPUs (AMD EPYC).", "The learned potential PET-OMat, finite-difference Hessian to precondition DFT's relaxation, 2 runs (36 atoms): 11 to 14 s each on 4 vCPUs (AMD EPYC).", "VASP, optB88-vdW relaxation, 2 runs (36 atoms): 11 min (4 k-points, 6 steps) and 14 min (24 k-points, 3 steps) on 32 vCPUs.", "VASP, optB88-vdW single point with band energies (36 atoms, 12 k-points, bands at 61 k-points): 19 min on 32 vCPUs (AMD EPYC).", "Together these used 28 vCPU-hours."]}}